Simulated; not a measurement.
{"formula": "Sc3Si5", "space_group": "Fdd2", "property": "surface energy and work function", "of": {"face": "(0 1 0)", "termination": "half a plane of ScSi, with Si at 1.07 Å beneath it as cut"}, "method": {"name": "r²SCAN on a slab", "program": "dft", "known_error": "In our r²SCAN tests, work functions were 0.2 eV too low on average and up to 0.7 (37 faces of 16 crystals), and five elements' mean surface energies within 21% of measurement; compounds' are untested."}, "notes": ["The surface stress is rough: in our test on one face of a metal, it went from 0.8 to 1.9 N/m with the mesh and the thickness.", "The cut leaves half of one plane on each side, and a face that ends in a whole plane can have very different values.", "The cut breaks 29.4 Sc–Si (2.73 to 3.19 Å), 5.9 Sc–Sc (3.61 to 3.65 Å) and 2.9 Si–Si (2.38 Å) bonds per nm², for the two new faces together.", "The slab is bare and stoichiometric. A learned potential (PET-OMat) chose its cut and starting positions, from which r²SCAN relaxed it. A reconstruction may have been missed, and no other thickness was tried."], "values": {"surface_energy_J_per_m2": 1.24, "work_function_eV": 4.04, "tensile_surface_stress_averaged_over_directions_N_per_m": 1.1, "outer_atoms_move_out_from_slab_middle_A": {"Sc": -0.23, "Si": 0.08}}, "structure": {"cell": {"a": 5.33, "b": 15.997, "c": 12.754}, "sites": [["Sc", "8a", 0, 0, 0], ["Sc", "16b", 0.0137, 0.1691, 0.5058], ["Si", "8a", 0, 0, 0.448], ["Si", "16b", 0.0001, 0.1644, 0.0871], ["Si", "16b", 0.055, 0.183, 0.9036]], "relaxed_in": "r²SCAN", "starting_structure": "a calculated one from the Alexandria database", "slab": {"atoms": 64, "thickness_A": 16.0, "surface_cell": {"a": 5.33, "b": 12.75, "gamma": 90.0}}}, "ground_state": {"method": "r²SCAN", "program": "dft", "energy_above_hull_meV_per_atom": 31, "magnetic_order": "none"}, "notes_on_the_results": {"notes": ["Another cut of this face gives 1.25 J/m², as the mean of its two sides."]}, "run_times": {"this_property": ["The learned potential PET-OMat, first guess at the structure, which DFT may not use (16 atoms): 12 s on 4 vCPUs (AMD EPYC).", "The learned potential PET-OMat, screening and relaxations of candidate slabs, 3 runs (at most 112 atoms): from 52 s (1 face) to 3.6 min (16 faces) on 16 vCPUs (Intel Xeon), summing to 5.6 min.", "r²SCAN relaxation in a fixed cell, 6 runs (cell with vacuum): from 58 s (32 atoms, 42 k-points, 5 steps) to 5.6 min (80 atoms, 18 k-points, 12 steps) on 16 vCPUs (AMD EPYC), summing to 16 min.", "r²SCAN single point, 10 runs: from 39 s (16 atoms, 864 k-points) to 2.9 min (80 atoms, 32 k-points, cell with vacuum) on 16 vCPUs (AMD EPYC), summing to 15 min.", "Together these used 9.7 vCPU-hours.", "These runs were for 6 cuts of its faces together."]}}